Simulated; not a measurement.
{"formula": "Ba3O2Cl2", "space_group": "C2/m", "property": "effective masses", "method": {"name": "r²SCAN+rVV10 without spin–orbit coupling or phonons, as the bare bands' conductivity masses, averaged over each edge's carriers at 300 K", "program": "The DFT code and BoltzTraP2 26.3.1", "known_error": "We have no test on bands as narrow as its holes', whose masses depend strongly on the functional, and whose real carriers often hop as small polarons, while in our tests the electrons' masses of 12 semiconductors were 8% off HSE06's."}, "notes": ["A carrier's mass is the harmonic mean over directions.", "The distance to the next band is the least at one k-point, among the states within 0.1 eV of the edge.", "Values are capped at 50 mₑ. A heavier mass is only rough, and the interpolation's noise can make it far too light.", "Coordinates of k are in the reciprocal axes of the conventional cell.", "The remaining notes are on the crystal's structure and ground state.", "The gap in r²SCAN+rVV10 is typically 20 to 30% too narrow, by our tests."], "structure": {"cell": {"a": 14.174, "b": 4.236, "c": 7.463, "beta": 111.08}, "sites": [["Ba", "2a", 0, 0, 0], ["Ba", "4i", 0.3025, 0, 0.2283], ["O", "4i", 0.1539, 0, 0.9086], ["Cl", "4i", 0.3739, 0, 0.6942]], "relaxed_in": "r²SCAN+rVV10", "starting_structure": "a calculated one from the Alexandria database"}, "values": {"electron_mass_mₑ": 0.49, "electron_masses_by_direction_mₑ": {"at 15° from [101]": 0.44, "along b": 0.49, "at 21° from [10−1]": 0.55}, "electron_density_of_states_mass_mₑ": 0.48, "effective_density_of_conduction_states_at_300_K_per_cm3": 8.3e+18, "conduction_bottom_at": "Γ", "distance_to_the_next_conduction_band_eV": 0.22, "hole_mass_mₑ": 4.6, "hole_masses_by_direction_mₑ": {"along b": 1.6, "along a": 45, "normal to the ab plane": "over 50"}, "hole_density_of_states_mass_mₑ": 12, "effective_density_of_valence_states_at_300_K_per_cm3": 1e+21, "valence_top_at": "near k = (0, 0.52, 0)", "distance_to_the_next_valence_band_eV": 0.53}, "ground_state": {"method": "r²SCAN+rVV10", "program": "dft", "energy_above_hull_meV_per_atom": 59, "magnetic_order": "none"}, "notes_on_the_results": {"notes": ["Holes, whose edge lies at a point near k = (0, 0.52, 0): 1.57 mₑ along b, 45.0 along a and 1900 normal to the ab plane, with a harmonic mean of 4.56. Their density-of-states mass, with all bands and valleys, is 11.7 mₑ. At the edge's own wavevector, the next band lies 0.71 eV lower. Among the states within 0.1 eV of the edge, that vertical distance falls to about 0.53 eV."]}, "run_times": {"this_property": ["r²SCAN+rVV10 single point with band energies, 2 runs (7 atoms, 48 k-points): 8 s (bands at 1 k-point) and 18 s (bands at 80 k-points) on 4 vCPUs (Intel Xeon).", "r²SCAN+rVV10 single point with band energies, 4 runs (7 atoms, 48 k-points): from 7 s (bands at 261 k-points) to 13 s (bands at 320 k-points) on 16 vCPUs (Intel Xeon), summing to 41 s.", "BoltzTraP2, band interpolation and Boltzmann transport (7 atoms, 3 bands, 596 irreducible k-points): 6 s on 4 vCPUs (Intel Xeon).", "Together these used 13 vCPU-minutes."]}}